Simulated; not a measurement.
{"formula": "PbYb2AlF9", "space_group": "P-1", "property": "electric field gradients and quadrupole couplings", "method": {"name": "r²SCAN", "program": "dft", "known_error": "In our tests on 74 crystals, none a known magnet or with a U, 83 quadrupole couplings lay typically 10% from the measured ones, but small ones can be far off, and in four salts with nearly degenerate d orbitals Fe's Mössbauer splittings were mostly 1.6 to 3 times too large."}, "notes": ["The gradients are for atoms at rest. Vzz is the tensor's principal value of largest size. A coupling is the size of eQVzz/h, for the isotope's tabulated quadrupole moment Q (Stone, IAEA, INDC(NDS)-0833, 2021). A site's number counts its element's sites in the structure's order.", "Spin–orbit coupling is left out, which can move the gradients at and beside Pb and Yb. In our tests it moved some heavy elements' by next to nothing, and Bi's in Bi₂Se₃ by over half.", "We haven't compared a gradient at Pb with measurement, so the known error doesn't cover it.", "The gradients are those of the magnetic state, whose order, uneven filling of the orbitals or slight distortion can give a site a gradient or an asymmetry that the structure's symmetry forbids. Where it makes a site's atoms differ, the largest is given. An NQR line leaves out the hyperfine field of that order, which would split it.", "The remaining notes are on the crystal's structure and ground state.", "r²SCAN binds trivalent Yb too weakly, by about 0.6 eV for each Yb atom beyond its usual error, and divalent YbCl₂ by 0.4, in our tests against measurement. It also puts Yb's filled 4f levels too high, which narrows the gap of a compound of divalent Yb or closes it.", "r²SCAN can give a metal moments that are too large, or that the real one lacks, and can choose the wrong order."], "caution": "Some of these results are doubtful; see the notes after them.", "structure": {"cell": {"a": 5.412, "b": 5.481, "c": 12.782, "alpha": 93.61, "beta": 102.46, "gamma": 88.29}, "sites": [["Pb", "2i", 0.2946, 0.312, 0.43], ["Yb", "2i", 0.0625, 0.7867, 0.1067], ["Yb", "2i", 0.428, 0.7152, 0.8676], ["Al", "2i", 0.2674, 0.281, 0.6976], ["F", "2i", 0.0092, 0.3098, 0.5878], ["F", "2i", 0.0812, 0.4642, 0.7843], ["F", "2i", 0.2344, 0.1447, 0.1713], ["F", "2i", 0.2497, 0.4659, 1.0004], ["F", "2i", 0.177, 0.0252, 0.7638], ["F", "2i", 0.2426, 0.9555, 0.9786], ["F", "2i", 0.3872, 0.5808, 0.6814], ["F", "2i", 0.4684, 0.6933, 0.1808], ["F", "2i", 0.4438, 0.1111, 0.6173]], "relaxed_in": "r²SCAN", "starting_structure": "a guess, made by putting other elements into another crystal's structure, and relaxing or resizing it with learned potentials"}, "values": {"sites": {"Pb": {"Vzz_1e21_V_per_m2": -143, "asymmetry": 0.03}, "Yb1": {"Vzz_1e21_V_per_m2": null}, "Yb2": {"Vzz_1e21_V_per_m2": null}, "Al": {"Vzz_1e21_V_per_m2": 0.46, "asymmetry": 0.22, "Vzz_axis": "at 84° to its shortest bond (to F)", "isotope": "27Al", "quadrupole_coupling_size_MHz": 1.63, "highest_NQR_line_MHz": 0.485}, "F1": {"Vzz_1e21_V_per_m2": 5.97, "asymmetry": 0.4}, "F2": {"Vzz_1e21_V_per_m2": 4.0, "asymmetry": 0.98}, "F3": {"Vzz_1e21_V_per_m2": 3.08, "asymmetry": 0.23}, "F4": {"Vzz_1e21_V_per_m2": -0.64, "asymmetry": 0.59}, "F5": {"Vzz_1e21_V_per_m2": 6.42, "asymmetry": 0.58}, "F6": {"Vzz_1e21_V_per_m2": -1.59, "asymmetry": 0.57}, "F7": {"Vzz_1e21_V_per_m2": 5.56, "asymmetry": 0.92}, "F8": {"Vzz_1e21_V_per_m2": 5.61, "asymmetry": 0.65}, "F9": {"Vzz_1e21_V_per_m2": 6.82, "asymmetry": 0.61}}}, "ground_state": {"method": "r²SCAN", "program": "dft", "energy_above_hull_meV_per_atom": 48, "magnetic_order": "ferromagnetic", "kind_of_order_is_decided_in_this_method": false}, "notes_on_the_results": {"notes": ["In 10²¹ V/m², Vzz comes out as +11.7 (asymmetry 0.83) at Yb1 and −11.9 (asymmetry 0.37) at Yb2. That isn't given as a value, since the f shell may be partly filled, and this calculation can't be relied on for which of its orbitals are filled.", "By Löwdin's projections, Al's p orbital along the axis of Vzz holds 0.37 electrons, and the two across it 0.37 each on average. These counts move charge from anions to cations, so they compare only between sites with like neighbours, and to about 0.03 electron. In our tests an imbalance of under 0.2 electron followed the gradient poorly.", "At Pb, F1, F2, F3, F4, F5, F6, F7, F8 and F9, a coarser mesh of k-points may change the gradient by up to a quarter, or by 0.04 × 10²¹ V/m² where it is small.", "Where the asymmetry is near 1, Vzz's sign and axis say little.", "The remaining notes are on the crystal's structure and ground state.", "The crystal's relaxation moved far from the starting structure.", "The magnetic order is undecided, since the lowest states are too close to rank with confidence.", "The ground state's Fermi level lies less than 0.1 eV below a gap of about 0.9 eV, with 2 holes between them for every 26 atoms.", "With an open 4f shell on Yb, the crystal may really have a gap: in our tests r²SCAN left none in NaYbS₂, to which HSE06 gave 2.2 eV."]}, "run_times": {"this_property": ["r²SCAN single point with electric field gradients, 2 runs (26 atoms, spin-polarised): 14 min (168 k-points) and 15 min (300 k-points) on 32 vCPUs (Intel Xeon).", "r²SCAN single point with electric field gradients, with its SCF unconverged (26 atoms, 168 k-points, spin-polarised): 6.5 min on 16 vCPUs (Intel Xeon).", "r²SCAN single point, with its SCF unconverged (26 atoms, 288 k-points, spin-polarised): 20 min on 16 vCPUs (Intel Xeon).", "r²SCAN single point (26 atoms, 288 k-points, spin-polarised): 38 min on 32 vCPUs (Intel Xeon).", "Together these used 43 vCPU-hours."]}}